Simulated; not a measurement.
{"series": "Core levels of the compounds MCp3, as free molecules", "what_changes": "the central atom M", "about": "These values are gathered from the members' own records, and the series may have further members that aren't given here. A pair of members is compared in the methods that have both. The methods disagree on it if two put it in opposite orders, each by more than any stated margin, and it's otherwise too close to tell if one is within that margin. Signs are counted likewise. A percentage is null where the mean size is within the margin. Agreement between methods doesn't show that they're right.", "quantities": [{"quantity": "C 1s binding energy from the vacuum level, in eV", "methods_and_checks": ["Plane-wave PAW DFT in VASP 6.6.1, as the difference of total energies with and without a core hole, corrected on a surface for the hole's periodic images. Each functional takes the same structure, which r²SCAN+rVV10 in our DFT code relaxed, mostly from a learned potential's proposal. Each element's binding energies are tied to one measured line, so the functionals' agreement on their size shows little, and it's their changes between members that test them. The runs have a frozen core, and on our test molecules r²SCAN's 2p shifts of Al, Si, P and S were on average 6 to 7% larger than all-electron PySCF's, by up to 0.6 eV, and some metals' were off by as large a share or more. A small shift whose initial- and final-state parts nearly cancel can be off by a larger one. A member with unlike atoms of an element gives the sort that its note names. Unless the quantity names an element, that atom can be of another element from one member to the next, as the one that binds comes first. Outside metals each face has its own zero, its vacuum level, so a change of binding energy between faces includes that of their potentials, and spectra wouldn't show it as it stands. Members can differ in their site and coverage, and their own records have the known errors."], "members": [{"member": "ScCp3", "note": "1s of C bonded to H, 2 C and Sc; its sort is unchecked against measurements", "r²SCAN": 289.58, "HSE06": 289.64, "RPBE": 289.49, "PBEsol": 289.69}, {"member": "YCp3", "note": "1s of C bonded to H, 2 C and Y; its sort is unchecked against measurements", "r²SCAN": 289.63, "HSE06": 289.69, "RPBE": 289.54, "PBEsol": 289.74}, {"member": "LaCp3", "note": "1s of C bonded to H, 2 C and La; its sort is unchecked against measurements", "r²SCAN": 289.61, "HSE06": 289.66, "RPBE": 289.52, "PBEsol": 289.72}], "agreement": {"margin": 0.1, "all methods": {"on_each_member's_sign": {"agree": 3, "disagree": 0}, "on_each_pair's_order": {"agree": 0, "disagree": 0, "too_close_to_tell": 3}}, "HSE06 against r²SCAN": {"on_each_member's_sign": {"agree": 3, "disagree": 0}, "on_each_pair's_order": {"agree": 0, "disagree": 0, "too_close_to_tell": 3}, "mean_difference": 0.0567, "mean_absolute_difference_as_percent_of_the_mean_size": 0.0, "mean_absolute_difference_in_changes_between_members_as_percent_of_their_mean_size": null}, "RPBE against r²SCAN": {"on_each_member's_sign": {"agree": 3, "disagree": 0}, "on_each_pair's_order": {"agree": 0, "disagree": 0, "too_close_to_tell": 3}, "mean_difference": -0.09, "mean_absolute_difference_as_percent_of_the_mean_size": 0.0, "mean_absolute_difference_in_changes_between_members_as_percent_of_their_mean_size": null}, "PBEsol against r²SCAN": {"on_each_member's_sign": {"agree": 3, "disagree": 0}, "on_each_pair's_order": {"agree": 0, "disagree": 0, "too_close_to_tell": 3}, "mean_difference": 0.11, "mean_absolute_difference_as_percent_of_the_mean_size": 0.0, "mean_absolute_difference_in_changes_between_members_as_percent_of_their_mean_size": null}}}]}